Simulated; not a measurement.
{"film": "hydrogenated amorphous silicon carbonitride (SiCN:H) with 39% H", "gas": "Ne", "method": "Plane-wave PAW DFT in VASP 6.6.1, at Γ, in fixed periodic cells with one neutral molecule or atom of the gas. The learned potential PET-MAD-S 1.6, with D3, proposed the sites and paths, and chose the optimiser's steps. Any structure here was then relaxed on r²SCAN+rVV10's own forces, with a cutoff of 400 eV and VASP's standard PAW datasets for most non-metals. Those settings also gave the vibrations, and leave multiple bonds such as N₂'s about 1% too long. Energies are single points at those structures, with more accurate datasets and a cutoff of 600 eV, in r²SCAN+rVV10, rev-vdW-DF2, PBE0-D3(BJ) and r²SCAN. The last lacks long-range dispersion, and any of them may prefer another site or path than the first's. Spin is assumed to be absent. Energies have no zero-point or thermal term, unless they say so.", "cells": "The film is modelled by 5 periodic cells, with no surface, which were chosen from 12 for a low energy and a wide gap. Each was built from chosen groups, with no dangling bond, by Wooten, Winer and Weaire's bond switching on our own rough springs, at a chosen 1.9 g/cm³, so its chemistry is assumed, and a deposited film has more defects. The learned potential PET-MAD-S 1.6 then relaxed each, with or without a brief anneal, and kept whichever of 50 or more local disturbances lowered it, and r²SCAN+rVV10 relaxed it to zero stress. This case tried 5 of them, with their atoms relaxed again in VASP.", "check_against_measurements": "This case has no verdict of its own. r²SCAN+rVV10's medians, with zero-point energy, were compared with measurements by marks that were set beforehand. For He, Ne, H₂, O₂, Ar and N₂ in plain, melt-quenched amorphous SiO₂ they're 0.07 eV from silica glass's heats of solution on average, and five bind too strongly. That passes the mark of 0.1 eV, but is 64% of their mean size, so it shows little more than that they're small. SiO₂ of ordinary density that was built by bond switching does the same.", "known_errors": "These are in r²SCAN+rVV10, with percentages of the values' mean size. A case's cells scatter by 0.12 eV (33%) on average, as a standard deviation, so a median of five is itself rough. In cells of 22 films, nearly all of light elements, eight k-points, relaxing at the final settings, or single points in a second code (our DFT code) each moved the value by at most 0.006 eV (under 2%) on average, as did eight copies of the cell with one molecule, in the learned potential. A harder search from another seed found a site more than 0.05 eV lower in 1 of 30 cells, by 0.38 eV (57% of that one).", "film_alone": {"atoms_in_a_cell": {"Si": 36, "N": 22, "C": 28, "H": 54}, "density_g_per_cm3": 1.9, "median_gap_at_Γ_eV": {"r²SCAN+rVV10": 3.89, "rev-vdW-DF2": 3.31, "PBE0-D3(BJ)": 5.46, "r²SCAN": 3.99}}, "definitions": "A cell's energy of solution is that of moving one molecule or atom from the vacuum to the lowest site found in that cell, and is negative where it binds. The gas has to stay whole, with no new covalent bond, though it may bind to a metal's ion, and H₂O, NH₃, HF and H₂ to any cation. The potential relaxed it from dozens of starts in each cell, and r²SCAN+rVV10 from the lowest few of those. A real film also has rare sites that cells so small lack, which could hold the first of a gas more tightly. The gas's vibrations are harmonic, with the film held. One whose force constant is negative or under 0.05 eV/Å² is listed as soft, and is raised to that wherever it's used. The film's strain energy is that of its atoms as they stand, with the gas taken away, minus the relaxed film's. Two of the film's atoms count as bonded up to 0.33 Å beyond their covalent radii's sum, but not a metal to a metal, Si or Ge, nor two cations that only share an edge. A bond is listed as broken or made only if their distance also changes by more than 0.5 Å.", "cells_with_a_value": 5, "median_energy_of_solution_eV": {"r²SCAN+rVV10": -0.13, "rev-vdW-DF2": -0.09, "PBE0-D3(BJ)": -0.07, "r²SCAN": -0.05}, "methods_with_dispersion_agree": {"on_the_sign": true, "spread_eV": 0.06, "as_a_percent_of_r²SCAN+rVV10's": 46}, "r²SCAN+rVV10's_median_with_the_gas's_zero-point_energy_eV": -0.12, "by_cell": {"cell 1": {"energy_above_the_free_gas_eV": {"r²SCAN+rVV10": -0.12, "rev-vdW-DF2": -0.09, "PBE0-D3(BJ)": -0.07, "r²SCAN": -0.05}, "r²SCAN+rVV10": {"zero-point_energy_above_the_free_gas's_eV": 0.01, "gas's_wavenumbers_per_cm": [30, 40, 50], "nearest_contacts_Å": "Ne···H 2.73, Ne···H 2.80, Ne···H 2.81, Ne···H 2.83, Ne···H 2.86, Ne···H 3.13", "gas's_Bader_charge": -0.02, "from_its_centre_to_the_untouched_film's_nearest_atom_Å": 2.72, "film's_largest_move_Å": "H 0.02", "film's_strain_energy_eV": 0.0, "film's_bonds_changed": "none", "film's_atoms_within_4_Å_of_that_centre": "H 1.36 0.93 -2.18; H -1.88 1.18 1.70; H -2.61 -0.99 -0.31; H 2.66 0.65 -0.70; H 0.88 1.96 1.89; H 2.81 -0.95 1.01; N -2.47 1.97 1.43; C 1.09 1.50 -3.07; H -3.23 0.04 -1.60; C -0.88 3.27 -1.30; C -3.38 -0.91 -1.08; Si -1.77 3.22 0.40; Si -0.54 2.37 -2.93; C 3.55 1.30 -0.72; H -1.66 1.41 -3.18; H -3.12 -1.07 2.25"}}, "cell 2": {"energy_above_the_free_gas_eV": {"r²SCAN+rVV10": -0.15, "rev-vdW-DF2": -0.1, "PBE0-D3(BJ)": -0.07, "r²SCAN": -0.06}, "r²SCAN+rVV10": {"zero-point_energy_above_the_free_gas's_eV": 0.01, "gas's_wavenumbers_per_cm": [50, 60, 70], "nearest_contacts_Å": "Ne···H 2.55, Ne···H 2.61, Ne···H 2.62, Ne···H 2.86, Ne···H 2.89, Ne···H 2.95", "gas's_Bader_charge": -0.02, "from_its_centre_to_the_untouched_film's_nearest_atom_Å": 2.54, "film's_largest_move_Å": "H 0.01", "film's_strain_energy_eV": 0.0, "film's_bonds_changed": "none", "film's_atoms_within_4_Å_of_that_centre": "H 0.55 -2.46 -0.38; H 2.19 0.97 1.02; H -1.18 1.95 -1.29; H -1.13 1.67 2.03; H -1.90 -1.19 1.83; H 2.38 0.95 -1.45; H -0.34 1.02 -2.77; H -1.19 -1.82 -2.26; H -2.61 1.72 -0.29; H -3.03 -0.25 0.82; H 2.01 -0.42 -2.51; H 1.08 -2.33 2.08; C -2.04 2.47 -0.84; C -2.76 -0.50 1.85; C 2.29 0.64 -2.49; H 2.48 -2.19 0.99; C 0.64 -3.33 -1.05; C 3.25 0.96 1.31; N 1.51 3.33 -0.27; Si -2.22 1.04 2.78; H -1.84 -3.26 0.48; H 3.54 -0.08 1.44; Si 0.91 1.53 -3.40; H 2.44 2.97 -0.51; Si -0.17 -2.84 -2.64; C 2.14 -2.59 1.95; H 1.09 1.31 3.56"}}, "cell 3": {"energy_above_the_free_gas_eV": {"r²SCAN+rVV10": -0.13, "rev-vdW-DF2": -0.08, "PBE0-D3(BJ)": -0.07, "r²SCAN": -0.04}, "r²SCAN+rVV10": {"zero-point_energy_above_the_free_gas's_eV": 0.01, "gas's_wavenumbers_per_cm": [50, 60, 70], "nearest_contacts_Å": "Ne···H 2.34, Ne···H 2.56, Ne···H 2.58, Ne···H 2.84, Ne···H 2.85, Ne···H 3.11", "gas's_Bader_charge": -0.02, "from_its_centre_to_the_untouched_film's_nearest_atom_Å": 2.33, "film's_largest_move_Å": "H 0.03", "film's_strain_energy_eV": 0.0, "film's_bonds_changed": "none", "film's_atoms_within_4_Å_of_that_centre": "H 0.52 -0.09 2.28; H 0.62 2.27 -1.02; H -2.27 -0.90 -0.82; H 0.45 -2.32 -1.58; H -2.07 -0.05 1.97; H 0.32 -2.62 1.63; H 1.48 2.81 0.42; N 0.45 -0.58 3.17; N 2.02 -0.41 -2.59; C 0.95 3.15 -0.47; N 3.29 -0.99 -0.04; C -3.32 -0.67 -1.05; Si 3.28 -0.04 -1.46; Si 1.57 -2.11 -2.54; C -3.16 0.00 1.93; H 0.05 3.70 -0.17; N -3.12 2.16 -0.08; H -3.27 -0.14 -2.01; H -2.69 2.64 0.70; Si -3.80 0.60 0.28; Si 0.43 -2.30 3.08; N 3.42 1.54 -0.99; H 3.02 1.54 1.90; H -1.95 -3.29 -0.89; H -1.70 -1.73 -3.12"}}, "cell 4": {"energy_above_the_free_gas_eV": {"r²SCAN+rVV10": -0.12, "rev-vdW-DF2": -0.08, "PBE0-D3(BJ)": -0.06, "r²SCAN": -0.04}, "r²SCAN+rVV10": {"zero-point_energy_above_the_free_gas's_eV": 0.01, "gas's_wavenumbers_per_cm": [50, 50, 80], "nearest_contacts_Å": "Ne···H 2.54, Ne···H 2.59, Ne···H 2.72, Ne···H 2.72, Ne···H 2.83, Ne···H 3.00", "gas's_Bader_charge": -0.02, "from_its_centre_to_the_untouched_film's_nearest_atom_Å": 2.41, "film's_largest_move_Å": "H 0.20", "film's_strain_energy_eV": 0.01, "film's_bonds_changed": "none", "film's_atoms_within_4_Å_of_that_centre": "H 0.11 -1.95 1.63; H -1.61 1.30 -1.55; H 2.16 -0.23 -1.63; H 0.40 2.66 -0.39; H -2.11 1.09 1.53; H 0.80 2.57 1.33; H -1.46 -1.76 -1.99; H 1.73 0.70 2.54; H 2.80 1.52 0.24; H -2.28 -0.77 2.16; C 0.31 3.19 0.57; H 1.41 0.26 -3.13; C -2.57 2.00 1.13; C 0.66 -2.88 1.79; H 1.06 -3.20 0.82; C 2.36 0.22 -2.62; C -2.51 1.88 -1.81; H 0.50 -1.57 -3.48; H 2.74 1.23 -2.44; C 3.68 1.05 0.70; Si -1.46 3.49 1.03; H 3.93 0.18 0.07; Si 3.17 0.33 2.41"}}, "cell 5": {"energy_above_the_free_gas_eV": {"r²SCAN+rVV10": -0.13, "rev-vdW-DF2": -0.11, "PBE0-D3(BJ)": -0.09, "r²SCAN": -0.05}, "r²SCAN+rVV10": {"zero-point_energy_above_the_free_gas's_eV": 0.01, "gas's_wavenumbers_per_cm": [30, 30, 40], "nearest_contacts_Å": "Ne···H 2.67, Ne···H 2.89, Ne···H 3.00, Ne···H 3.01, Ne···H 3.03, Ne···H 3.09", "gas's_Bader_charge": -0.02, "from_its_centre_to_the_untouched_film's_nearest_atom_Å": 2.67, "film's_largest_move_Å": "H 0.01", "film's_strain_energy_eV": 0.0, "film's_bonds_changed": "none", "film's_atoms_within_4_Å_of_that_centre": "H -2.25 0.98 1.05; H -0.58 2.79 0.46; H 0.03 -2.91 -0.73; H -2.25 -1.27 -1.55; H 2.18 0.32 -2.08; H -0.18 -2.34 2.01; H -1.77 0.11 -2.56; H -2.37 -2.01 0.59; C -2.49 -0.72 -2.46; N -1.07 3.19 1.26; C -3.15 1.10 1.65; H -0.50 -2.69 -2.62; H 1.54 3.28 -1.17; H 2.95 2.32 -0.67; C 2.51 -0.37 -2.86; C 0.14 -3.85 -0.17; H -0.97 2.60 -2.69; H 2.74 -1.33 -2.38; H 2.52 -2.86 0.79; Si -0.78 -3.57 1.43; H 1.66 -0.52 -3.53"}}}, "run_times": ["r²SCAN+rVV10 relaxation and vibrations of the free gas, in VASP (1 atoms): 50 s on 16 vCPUs (AMD EPYC).", "single points in r²SCAN+rVV10, then rev-vdW-DF2, then r²SCAN, then PBE0-D3(BJ), in VASP, 16 runs (1 to 141 atoms): 209 to 1,356 s each on 16 vCPUs (AMD EPYC, Intel Xeon).", "r²SCAN+rVV10 relaxation of the film alone, in VASP, 6 runs (140 atoms): 214 to 318 s each on 16 vCPUs (AMD EPYC, Intel Xeon).", "the search for sites and paths with the learned potential PET-MAD-S 1.6, 5 runs (141 atoms): 828 to 2,454 s each on 16 vCPUs (AMD EPYC).", "r²SCAN+rVV10 relaxation of the gas at a site, in VASP, 20 runs (141 atoms): 110 to 421 s each on 16 vCPUs (AMD EPYC, Intel Xeon).", "r²SCAN+rVV10 search for the saddle at a top, in VASP, 8 runs (141 atoms): 353 to 592 s each on 16 vCPUs (AMD EPYC, Intel Xeon).", "r²SCAN+rVV10 relaxations from both sides of the highest top, in VASP, 5 runs (141 atoms): 923 to 1,994 s each on 16 vCPUs (AMD EPYC, Intel Xeon).", "single points in r²SCAN+rVV10, in VASP, 10 runs (140 atoms): 226 to 338 s each on 16 vCPUs (AMD EPYC).", "r²SCAN+rVV10 vibrations of the gas in the held film, in VASP, 10 runs (141 atoms): 328 to 772 s each on 16 vCPUs (AMD EPYC, Intel Xeon)."]}